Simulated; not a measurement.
{"formula": "Cu3PSe2S2", "space_group": "Pmn2_1", "property": "point defect", "of": {"defect": "Se on S's site"}, "method": {"name": "r²SCAN supercell at one k-point, searched from several starting structures in PBEsol, corrected for its size, and set against HSE06's band edges", "program": "VASP 6.6.1, with our DFT code for the band edges and the permittivity, and pydefect 0.10.1 for the correction"}, "notes": ["Charges from +2 to −2 were calculated, in a supercell of 64 atoms whose images lie 11.6 Å apart. There, at one mean-value k-point, away from Γ, VASP relaxed 16 defect structures with PBEsol, and then, with r²SCAN, the best at each charge that the defect held. A relaxation stops, often at its first step in the second functional, once it is predicted to gain under 4 meV more in the first or 8 meV in the second, and that gain is counted. One that runs out of steps may have up to 50 meV left. The size correction (after Kumagai and Oba) uses a static permittivity of 11.4 to 11.8 by axis.", "An electron that might trap itself beside it wasn't sought. Only the nearest neighbours are listed, so longer bonds may be left out.", "The remaining notes are on the crystal's structure and ground state.", "r²SCAN puts Cu's and Ag's filled d levels too high, so such a compound's gap is typically 0.6 to 1.1 eV too narrow, and can close."], "values": {"host_band_gap_eV": 1.57, "stable_charges": [0], "transition_levels": [], "formation_energy_with_fermi_level_at_valence_band_top_eV": {"0": 0.01, "-2": 3.24}, "formation_energy_with_fermi_level_in_mid_gap_eV": 0.01, "growth_for_these_energies": {"favours_the_defect": "most", "chemical_potentials_from_elements_at_0_K_eV": {"Se": 0.0, "S": -0.33}, "in_equilibrium_with": ["the phases into which the crystal would decompose, in its place", "solid Cu₃PS₄ from the Materials Project", "solid Cu₃PSe₃S from our own calculations"]}}, "structure": {"cell": {"a": 7.371, "b": 6.509, "c": 6.238}, "sites": [["Cu", "2a", 0, 0.1721, 0], ["Cu", "4b", 0.2476, 0.3406, 0.4621], ["P", "2a", 0, 0.8188, 0.492], ["Se", "2a", 0, 0.1435, 0.6127], ["Se", "2a", 0, 0.8241, 0.1311], ["S", "4b", 0.2348, 0.6623, 0.6016]], "relaxed_in": "r²SCAN", "starting_structure": "a calculated one from the Materials Project"}, "ground_state": {"method": "r²SCAN", "program": "our DFT code", "energy_above_hull_meV_per_atom": 19, "magnetic_order": "none"}, "notes_on_the_results": {"notes": ["Aligned by the mean electrostatic potential, HSE06's valence-band top lies 0.56 eV below r²SCAN's, and its conduction-band bottom 0.20 eV above r²SCAN's, whose gap is 0.81 eV with the supercell's settings. Unless it is said below, a deep level stays put while those edges move, so its depth changes by that edge's shift.", "The defect is neutral at every Fermi level, with no level in the gap. No negative state was found to be stable in the gap (though the crossing (0/−2) lies only 0.04 eV inside the conduction band).", "At a charge of 0, it has 1 P at 2.26 Å and 3 Cu at 2.38 to 2.44 Å, where S had 1 P at 2.12 Å and 3 Cu at 2.25 to 2.32 Å.", "These energies put the crystal 19 meV per atom above its competing phases of other formulas, which is within the functional's error, so it is taken as level with them, which narrows the chemical potentials' range or fixes them."], "on_the_method": {"known_error": "This sort of defect wasn't checked systematically, but donors' levels deeper than 0.1 eV were 0.4 eV from measured ones on average, and anion vacancies' 0.6 eV; formation energies were 0.5 eV off for Schottky and Frenkel pairs, nearly all in halides, and a like calculation of neutral oxygen vacancies was 0.8 eV off."}}, "run_times": {"this_property": ["Our DFT code, r²SCAN single point (16 atoms, 36 k-points): 16 s on 4 vCPUs (Intel Xeon Platinum 8488C).", "Our DFT code, HSE06 single point with band energies (16 atoms, 54 k-points, bands at 3 k-points): 4.8 min on 16 vCPUs (Intel Xeon).", "Our DFT code, r²SCAN single point with band energies (16 atoms, 64 k-points, bands at 4 k-points): 5 s on 16 vCPUs (AMD EPYC).", "Our DFT code, r²SCAN DFPT Γ-point phonons, permittivity and Born charges with their ground state (16 atoms, 96 k-points, 504-point k-mesh for the density and further k-points of its own for the field's response): 4.5 min on 16 vCPUs (AMD EPYC).", "pydefect, finite-size charge corrections, 14 runs: 2 to 4 s each on 4 vCPUs, summing to 31 s.", "Its runs, timed or not, include those on the perfect crystal, and any on an element, but not those behind its hull of competing phases."]}}